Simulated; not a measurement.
{"film": "amorphous silicon oxycarbide with 9% C and no H", "guest": "Li", "method": "Plane-wave PAW DFT in our DFT code, at Γ, in fixed periodic cells with one added atom of the guest. Many starts were proposed by a learned potential, and r²SCAN found every structure here, with a cutoff of 330 eV, coarse grids and a held total spin. Energies are single points at those structures, with a free spin and the program's search for lower electronic states, in r²SCAN, r²SCAN+rVV10 and PBEsol at 570 eV, and in HSE06 and DD-PBE0 at 510 eV. (The cutoffs are smooth, and the program's warnings quote their upper ends, 10% higher.) Another method may prefer another site, spin or path than r²SCAN's. DD-PBE0 is PBE0 with 1/ε∞ of exact exchange, here 0.39. A full shell with a wide gap was tested for a magnetic state only in r²SCAN. There is no spin–orbit coupling, and no thermal or zero-point term. A cell's highest filled and lowest empty Kohn–Sham levels are given where they lie at the guest, shifted for its images, which can put them outside the gap.", "cells": "The film is modelled by 5 periodic cells, with no surface, which were chosen from 12 for a low energy and a wide gap. Each was built from chosen groups, with no dangling bond, by Wooten, Winer and Weaire's bond switching on our own rough springs, at a chosen 2.3 g/cm³, so its chemistry is assumed, and a deposited film has more defects. The learned potential PET-MAD-S 1.6 then relaxed each, with or without a brief anneal, and kept whichever of 50 or more local disturbances lowered it, and r²SCAN+rVV10 relaxed it to zero stress. This record uses 3 of them.", "check_against_measurements": "We found no measured energy of solution or charge level to check these against. Ten ions' bonds in silica, two silicate glasses and As₂Se₃ were a mean of 3.7% from those in X-ray absorption, and mostly too long, which missed our mark of 3%. The measured ions have compensating charges nearby, which these lack, and six are in a glass of another composition.", "known_errors": "Cells scatter by a median 0.14 eV, and in 10 trials another seed's first search moved the stablest energy by a mean of 0.15 eV (each about 6% of a typical one), and at worst by 0.65 eV. In cells four times as large, 9 energies at charge +1 moved by a mean of 0.02 eV (about 1%), 16 at +2 by 0.10 eV (2%), and 10 at higher charges by 0.25 eV (5%), and at worst by 0.53 eV. About a tenth of charged sites have a potential that is centred away from the guest, and can be further off. VASP's r²SCAN, at the same structures, differed from 21 energies of solution by a mean of 0.04 eV (1.5%). A search twice as hard found a site over 0.1 eV lower for 16 of 81 charges, and ended that much higher for 3. Real films have rarer and deeper sites, and other defects, than a few small cells do, and their density may differ.", "film_alone": {"atoms_in_a_cell": {"Si": 42, "C": 10, "O": 64}, "density_g_per_cm3": 2.38, "r²SCAN_permittivity_at_Γ_as_a_median_of_three_cells": {"static": 4.67, "optical": 2.57}, "gap_at_Γ_eV": {"r²SCAN": 5.34, "r²SCAN+rVV10": 5.29, "PBEsol": 4.69, "HSE06": 6.15, "DD-PBE0": 8.11}}, "definitions": "An energy of solution is that of moving one atom from its own crystal (bcc Li, relaxed in each semilocal method on a dense mesh), or from the vacuum, to the lowest site found in a cell. Any electrons go to or from the middle of that method's gap. A real contact sets another Fermi level, and each eV higher adds the charge × 1 eV, so a negative energy needn't mean that the metal dissolves. A charge is the whole cell's, and needn't be the guest's oxidation state. Its images are corrected by Kumagai and Oba's scheme. Charges from 0 to +1 were tried. A learned potential relaxed over 100 starts in a cell, in its voids and its bonds, and at each charge r²SCAN relaxed the lowest few and some others. The guest replaces no atom, so a slow reaction with the film could end lower. A charge has values only if r²SCAN leaves no loose electron, hole or spin in the film in at least half of the cells, though the film's own bonds may take up or give a pair of electrons. A level under 0 or over the gap lies in a band. Two of the film's atoms count as bonded up to 0.33 Å over their covalent radii's sum, unless both are Si, Ge, B or P and they share two or more N, O or C neighbours. A bond is listed as broken or made only if their distance also changes by over 0.5 Å, and a metal's contacts with metals, Si or Ge aren't listed.", "stablest_charge_at_mid-gap": {"r²SCAN": "+1", "r²SCAN+rVV10": "+1", "PBEsol": "+1", "HSE06": "+1", "DD-PBE0": "+1"}, "its_mean_energy_of_solution_eV": {"from_its_crystal": {"r²SCAN": -1.69, "r²SCAN+rVV10": -1.76, "PBEsol": -1.74}, "from_the_free_atom": {"r²SCAN": -3.27, "r²SCAN+rVV10": -3.38, "PBEsol": -3.42, "HSE06": -3.36, "DD-PBE0": -3.47}}, "references'_moments_μB": {"the_free_atom": 1.0}, "methods_agree_on": {"the_sign_from_its_crystal": true, "the_sign_from_the_free_atom": true}, "by_charge": {"+1": {"mean_from_its_crystal_eV": {"r²SCAN": -1.69, "r²SCAN+rVV10": -1.76, "PBEsol": -1.74}, "mean_from_the_free_atom_eV": {"r²SCAN": -3.27, "r²SCAN+rVV10": -3.38, "PBEsol": -3.42, "HSE06": -3.36, "DD-PBE0": -3.47}, "r²SCAN_lowest_sites": {"cell 1": {"from_its_crystal_eV": -1.71, "charge_correction_in_that_eV": 0.36, "film's_bonds_changed": "none", "neighbours_Å": "O 1.96, O 2.05, O 2.18, O 2.25", "guest's_Bader_charge_e": 0.93, "cell's_moment_μB": 0, "atoms_within_3.6_Å_of_the_guest_xyz": "O -1.92 0.36 0.03; O 0.78 1.79 -0.62; O -0.27 -2.16 0.15; O 0.75 0.10 2.12; O -1.36 1.91 -2.01; Si -2.82 -0.49 1.17; Si -2.63 1.36 -1.12; Si 2.25 2.32 -0.11; Si -0.11 2.85 -1.53; Si -0.45 -0.25 3.21; Si 0.20 -2.85 1.58; Si 2.38 0.38 2.23; O -2.13 -1.96 -1.61; O 2.68 1.54 1.19; Si -1.68 -2.90 -0.36; C -2.23 0.25 2.72"}, "cell 2": {"from_its_crystal_eV": -1.42, "charge_correction_in_that_eV": 0.37, "film's_bonds_changed": "none", "neighbours_Å": "O 1.97, O 2.01, O 2.10", "guest's_Bader_charge_e": 0.93, "cell's_moment_μB": 0, "atoms_within_3.6_Å_of_the_guest_xyz": "O 1.19 0.88 1.30; O -0.59 -1.89 0.30; O -2.07 0.10 0.36; Si -2.17 -1.57 0.68; Si 0.49 1.59 2.64; Si 2.80 0.53 1.66; O 3.34 0.06 0.21; Si 0.12 -3.17 1.11; Si -3.22 1.25 0.86"}, "cell 3": {"from_its_crystal_eV": -1.95, "charge_correction_in_that_eV": 0.28, "film's_bonds_changed": {"broken": {"Si–O": 1}, "made": {"Si–O": 2}}, "neighbours_Å": "O 1.86, O 2.01, O 2.03, O 2.05", "guest's_Bader_charge_e": 0.91, "cell's_moment_μB": 0, "atoms_within_3.6_Å_of_the_guest_xyz": "O -0.38 1.14 -1.42; O 1.55 1.29 0.04; O -0.41 0.89 1.78; O -0.98 -1.50 0.98; Si -0.95 -0.54 2.35; O -2.31 -0.43 -1.25; Si 1.21 1.80 -1.61; Si -1.93 1.03 -1.88; O 1.67 0.64 -2.76; Si 2.66 1.76 1.18; Si 0.33 1.99 2.75; O -2.07 2.69 1.02"}}}}, "charges_with_no_value": {"0": "In r²SCAN an electron lies in the film, away from the guest, in most or all of the cells."}, "run_times": ["the guest's starting places, by geometry alone, 3 runs: 12 to 16 s each on 4 vCPUs (Intel Xeon).", "relaxations with a learned potential, and not DFT, 12 runs (117 atoms): 3 to 27 s each on one shared H100.", "relaxations at each charge, in r²SCAN at the searches' cutoff, in our DFT code, 3 runs (117 atoms): 355 to 524 s each on 8 vCPUs (AMD EPYC).", "single points in r²SCAN, then r²SCAN+rVV10, then PBEsol, with the search for lower states, in our DFT code, 6 runs (116 to 117 atoms): 46 to 240 s each on 8 vCPUs (AMD EPYC, Intel Xeon).", "single points in HSE06, then DD-PBE0, with the search for lower states, in our DFT code, 6 runs (116 to 117 atoms): 14 to 25 s each on one H200.", "relaxations of the film with the guest taken out, in r²SCAN at the searches' cutoff, in our DFT code, 3 runs (116 atoms): 39 to 68 s each on 4 vCPUs (AMD EPYC, Intel Xeon).", "single points in r²SCAN, with the search for lower states, in our DFT code (116 atoms): 52 s on 8 vCPUs (Intel Xeon).", "the free atom in r²SCAN, in our DFT code (1 atoms): 29 s on 8 vCPUs (AMD EPYC).", "the free atom in r²SCAN+rVV10, in our DFT code (1 atoms): 35 s on 8 vCPUs (AMD EPYC).", "the free atom in PBEsol, in our DFT code (1 atoms): 17 s on 8 vCPUs (AMD EPYC).", "the free atom in HSE06, in our DFT code (1 atoms): 22 s on 8 vCPUs (AMD EPYC).", "the free atom in DD-PBE0, in our DFT code (1 atoms): 51 s on 8 vCPUs (AMD EPYC).", "the guest's own crystal, relaxed in r²SCAN, in our DFT code (1 atoms): 8 s on 8 vCPUs (AMD EPYC).", "the guest's own crystal, relaxed in r²SCAN+rVV10, in our DFT code (1 atoms): 10 s on 8 vCPUs (AMD EPYC).", "the guest's own crystal, relaxed in PBEsol, in our DFT code (1 atoms): 7 s on 8 vCPUs (AMD EPYC)."]}